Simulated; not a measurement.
{"formula": "As2Te3", "space_group": "R-3m", "property": "Bader charges", "method": {"name": "r²SCAN+rVV10, with Bader's analysis of the density", "program": "our DFT code", "known_error": "In our tests on over 100 crystals, our DFT code's and VASP's mean charges of an element differed by 0.01 e in the median, and by about 0.3 e at most, in perchlorates, where our DFT code's match a calculation with all the electrons."}, "notes": ["Sites are numbered by element in the order of the structure's list, and are given only where an element's atoms differ by 0.05 e or more.", "A Bader charge is not an oxidation state: in a salt it's usually smaller, and in an alloy it also counts how the atoms share the space.", "Our own script averages the atoms' charges, and gives any maximum of the density on a bond between two like atoms of a non-metal or metalloid to those atoms.", "The values leave out spin–orbit coupling.", "The remaining notes are on the crystal's structure and ground state.", "A real form can lie above another if it is made at high pressure or temperature. DFT can also misrank two forms, as r²SCAN puts rutile above anatase, and hcp Co above bcc.", "The ground state's two gaps alone don't show whether spin–orbit coupling has inverted the bands."], "caution": "The crystal's structure or ground state is in some doubt; see the notes after the results.", "structure": {"cell": {"a": 4.048, "c": 29.963}, "sites": [["As", "6c", 0, 0, 0.3949], ["Te", "3a", 0, 0, 0], ["Te", "6c", 0, 0, 0.2188]], "relaxed_in": "r²SCAN+rVV10", "starting_structure": "a calculated one from the Materials Project"}, "values": {"mean_charges_e": {"As": 0.2, "Te": -0.13}, "charges_of_unlike_sites_e": {"Te1": -0.2, "Te2": -0.1}, "mean_basin_volumes_Å3": {"As": 20.4, "Te": 33.6}}, "ground_state": {"method": "r²SCAN+rVV10", "program": "our DFT code", "energy_above_hull_meV_per_atom": 17, "magnetic_order": "none"}, "notes_on_the_results": {"notes": ["The remaining notes are on the crystal's structure and ground state.", "The crystal lies 17 meV per atom above another structure of this formula, a measured one (COD 9017478) in space group C2/m, whose strongest bonds, judged by their lengths, form chains.", "In r²SCAN+rVV10, a gap as narrow as this crystal's is often half the real one, or less."]}, "run_times": {"this_property": ["Our DFT code, r²SCAN+rVV10 single point with Bader charges (5 atoms, 338 k-points): 12 s on 4 vCPUs (AMD EPYC)."]}}